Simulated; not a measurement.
{"formula": "Rh3PdIn4", "space_group": "R-3m", "property": "optical response and colour of a metal", "method": {"name": "r²SCAN", "program": "dft", "known_error": "In our tests on 21 metals, its reflectance near 633 nm missed the measured one by 4 percentage points in the median, but by 19 to 28 in copper, TiN and AuAl₂, and in an earlier test by 38 in VN."}, "notes": ["The spectrum is that of independent particles, without local fields or spin–orbit coupling. The free electrons' damping isn't calculated, but taken as 0.1 eV. The transitions between bands are smeared by 0.1 eV, and their lifetimes, which would smooth peaks and dips, are left out.", "A reflectance is a flat surface's at normal incidence, and the colour is that of its mirror reflection in daylight. They and ε are means over polarisations. The film is free-standing and has that mean ε, and the sunlight is AM1.5G. The sphere is far smaller than the wavelength, and a value for a range is a mean over photon energy.", "The lowest plasmon is taken as the first energy at which ε₁ rises through zero with an ε₂ under 2, or under 5 if that zero is sharp. The strongest peak of energy loss can lie far higher. Over 8 eV ε₁ often grazes zero, so the plasmon can be many eV wide, and another zero could have counted. Its energy hasn't been tested against measurement."], "structure": {"cell": {"a": 4.552, "c": 22.332}, "sites": [["Rh", "3a", 0, 0, 0], ["Rh", "6c", 0, 0, 0.25], ["Pd", "3b", 0, 0, 0.5], ["In", "6c", 0, 0, 0.1239], ["In", "6c", 0, 0, 0.374]], "relaxed_in": "r²SCAN", "starting_structure": "a calculated one from the Alexandria database"}, "values": {"unscreened_plasma_energy_of_free_electrons_eV": 4.98, "least_unscreened_plasma_energy_over_polarisations_eV": 4.68, "polarisation_of_plasmon_and_onset": "none, as they are those of the mean ε", "lowest_plasmon_eV": 12.17, "interband_onset_eV": null, "reflectance_percent": {"450 nm": 38, "550 nm": 45, "633 nm": 50, "650 nm": 50}, "permittivity_at_633_nm": {"ε1": -2.2, "ε2": 12}, "interband_ε2": {"0.5 eV": 56, "0.75 eV": 28, "1 eV": 18, "1.25 eV": 14, "1.5 eV": 14, "2 eV": 12, "3 eV": 9.3, "5 eV": 10}, "plasmonic_quality_−ε1/ε2_at_633_nm": 0.18, "colour_CIELAB": {"L*": 73, "a*": 4, "b*": 8, "C*": 9}, "sunlight_absorbed_by_an_opaque_piece_percent": 43, "daylight_through_a_10_nm_film_percent": 40, "width_of_hyperbolic_range_eV": 0.0, "absorption_of_a_small_sphere_in_water_um2_per_um3": {"400 to 700 nm": 22, "700 to 1350 nm": 8.2}, "mean_interband_ε2_from_800_to_2500_nm": 22}, "ground_state": {"method": "r²SCAN", "program": "dft", "energy_above_hull_meV_per_atom": 24, "magnetic_order": "none"}, "notes_on_the_results": {"notes": ["The free electrons' plasma energy is 4.98 eV (5.1 across c and 4.7 along c). The mean ε₁ first rises through zero at 2.40 eV, but with an ε₂ of 8.9 that is too damped to count as a plasmon. The lowest zero that is sharp, or has little loss, is the plasmon at 12.17 eV.", "Up to 8 eV, the mean ε₂ of the transitions between bands has local peaks of 10 at 5.0 eV and 11 at 6.6 eV. It is already over 1 at 0.3 eV, the lowest energy that is looked at, so no onset is given. A clear window, in which it stays under 1 just above the plasmon, is looked for only where the plasmon lies under 5 eV.", "At 633 nm, depending on the polarisation, it reflects 49% across c and 51% along c, a contrast of 3 points by the unrounded values.", "Between 0.5 and 5 eV, a small sphere of it in water absorbs with its most prominent peak at 3.68 eV, where its cross-section for each volume is 38 μm² per μm³ and ε is 1.4 + 7.1i. The sphere's plasmon needs ε₁ near −3.5 and a small ε₂."]}, "run_times": {"this_property": ["r²SCAN single point with independent-particle optics (8 atoms, 500 k-points, 123 bands, k·p interpolation between the k-points): 97 s on 4 vCPUs (AMD EPYC)."]}}